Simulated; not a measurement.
{"formula": "Np3S5", "space_group": "Pnma", "property": "Mössbauer parameters", "of": {"nucleus": "237Np"}, "method": {"name": "r²SCAN", "program": "dft", "known_error": "In our tests its isomer shifts missed 6 measured ones by 6 mm/s on average, of a range of 92."}, "notes": ["The parameters are for atoms at rest. They are calculated with harder PAW data than usual. Velocities are for the γ ray of 59.54 keV. The coupling is eQVzz, for the ground level's tabulated quadrupole moment Q of +3886 mb (Stone, IAEA, INDC(NDS)-0833, 2021). A site's number counts its element's sites in the structure's order.", "The isomer shift is against NpAl₂, from the density at the nucleus by a straight line that is fitted to the measured shifts of 6 sites. So few sites, of which only one is in a metal, make the known error itself unsure. The one of Np(VI) was missed by 16 mm/s when it was left out of the fit. We haven't compared this nucleus's calculated couplings with measured ones.", "Spin–orbit coupling is left out, which can move the gradients at and beside Np. In our tests it moved some heavy elements' by next to nothing, and Bi's in Bi₂Se₃ by over half.", "The gradients are those of the magnetic state, whose order, uneven filling of the orbitals or slight distortion can give a site a gradient or an asymmetry that the structure's symmetry forbids.", "The remaining notes are on the crystal's structure and ground state.", "A partly filled 5f shell has several states in r²SCAN, and a calculation can end in one that is up to 0.1 eV per atom above the lowest, with another gap and another ranking of the magnetic orders.", "The ground state's moments on neptunium are the spins alone, without the orbital moments that spin–orbit coupling brings. The real moments on neptunium, and their order, may be quite different, or they may vanish.", "r²SCAN puts the filled 5f levels of neptunium too high and the empty ones too low, so the real gap may be much wider than r²SCAN's.", "The ground state's band edges weren't searched for again with spin–orbit coupling, so its gap with that may be too wide. The ground state's two gaps alone don't show whether spin–orbit coupling has inverted the bands.", "With spin–orbit coupling a gap in r²SCAN is usually too narrow, unless the bands are inverted, so it needn't be nearer the real one than the gap without.", "r²SCAN can choose the wrong magnetic order, or give one to a crystal that really has none."], "caution": "The crystal's structure or ground state is in some doubt; see the notes after the results.", "values": {"sites": {"Np1": {"isomer_shift_mm_per_s": 0, "quadrupole_coupling_mm_per_s": null}, "Np2": {"isomer_shift_mm_per_s": 27, "quadrupole_coupling_mm_per_s": null}}, "mean_isomer_shift_mm_per_s": 18}, "structure": {"cell": {"a": 11.858, "b": 8.094, "c": 7.486}, "sites": [["Np", "4c", 0.0052, 0.25, 0.06], ["Np", "8d", 0.1761, 0.0026, 0.522], ["S", "4c", 0.0012, 0.25, 0.4563], ["S", "4c", 0.1883, 0.25, 0.8341], ["S", "4c", 0.2877, 0.25, 0.3081], ["S", "8d", 0.0967, 0.5373, 0.1665]], "relaxed_in": "r²SCAN", "starting_structure": "a measured one from the Crystallography Open Database"}, "ground_state": {"method": "r²SCAN", "program": "dft", "energy_above_hull_meV_per_atom": 0, "magnetic_order": "ferromagnetic", "kind_of_order_is_decided_in_this_method": false}, "notes_on_the_results": {"notes": ["At Np1 the calculation gives a quadrupole coupling eQVzz of −19.08 mm/s, from Vzz = −9.75 along b and η = 0.95, with Vzz in 10²¹ V/m².", "At Np2 the calculation gives a quadrupole coupling eQVzz of +35.39 mm/s, from Vzz = +18.1 at 62° to its shortest bond (to S) and η = 0.41, with Vzz in 10²¹ V/m².", "No quadrupole coupling is given as a value, since the f shell may be partly filled, and this calculation can't be relied on for which of its orbitals are filled.", "No hyperfine field is given, since at Np it usually comes mostly from the 5f electrons' orbital moment, which needs spin–orbit coupling.", "The remaining notes are on the crystal's structure and ground state.", "The magnetic order is undecided, since the runs disagree on how the lowest states rank.", "The magnetic order is in doubt, since the runs that ranked the orders may have filled the orbitals differently."]}, "run_times": {"this_property": ["r²SCAN single point with electric field gradients (32 atoms, 72 k-points, spin-polarised, 800 eV cutoff): 15 min on 32 vCPUs (AMD EPYC)."]}}